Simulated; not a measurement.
{"formula": "CsGaBr4", "space_group": "Pnma", "property": "relaxed structure and formation energy", "method": {"name": "r²SCAN+rVV10", "program": "dft", "known_error": "On compounds with a large volume per atom in our tests, it missed measured formation enthalpies by 0.06 eV per atom and volumes by 1.7% on average. Its competing phases and elements may have used one too. Put on one zero, their energies agreed within 0.13 meV per atom in nine of ten, but about one magnetic run in fifty ended in another state."}, "notes": ["A learned potential took the relaxation's first steps, and DFT finished it. No distortion of lower symmetry was looked for, except any that an order of spins or orbitals brings, so the crystal may be unstable against one.", "The hull is built from a list of measured and predicted phases of these elements, in the same method. Most of those were relaxed by a learned potential and then loosely by DFT, which in a few left the potential's cell as it was.", "A label such as Br1 counts that element's sites, in the structure's order.", "The formation energy is relative to bcc Cs, α-Ga and solid Br₂.", "The gap of a halide in r²SCAN+rVV10 is typically 25 to 35% too narrow, by our tests."], "structure": {"cell": {"a": 12.1, "b": 7.414, "c": 9.825}, "sites": [["Cs", "4c", 0.1807, 0.25, 0.1742], ["Ga", "4c", 0.0731, 0.25, 0.6922], ["Br", "4c", 0.2302, 0.25, 0.5551], ["Br", "4c", 0.4088, 0.25, 0.9302], ["Br", "8d", 0.0824, -0.0018, 0.8352]], "relaxed_in": "r²SCAN+rVV10", "before_relaxation": {"source": "a calculated one from the Materials Project", "space_group": "Pnma", "cell": {"a": 12.281, "b": 7.571, "c": 10.036}, "sites": [["Cs", "4c", 0.1811, 0.25, 0.171], ["Ga", "4c", 0.0709, 0.25, 0.6924], ["Br", "4c", 0.2212, 0.25, 0.55], ["Br", "4c", 0.4058, 0.25, 0.9215], ["Br", "8d", 0.0827, 0.0018, 0.8318]]}}, "values": {"formation_energy_eV_per_atom": -1.406, "energy_above_hull_meV_per_atom": 10, "cohesive_energy_eV_per_atom": 3.03, "band_gap_eV": 3.99, "gap_is_direct": true, "least_direct_gap_eV": 3.99, "density_g_per_cm3": 3.94, "volume_Å3_per_atom": 36.73, "magnetic_order": "none", "dimensions_of_bonding": 3, "is_polar": false, "nearest_neighbours_Å": {"Ga–Br": 2.32, "Cs–Br": 3.66}, "neighbours": {"Cs": "10 Br at 3.66 to 4.03 Å [2 more Br at 4.61 Å]", "Ga": "4 Br (1 at 2.32, 1 at 2.33 and 2 at 2.34 Å) [GaBr₄ tetrahedron, angles 106 to 113°]", "Br1": "1 Ga at 2.33 Å and 3 Cs (1 at 3.79 and 2 at 4.03 Å)", "Br2": "1 Ga at 2.32 Å and 1 Cs at 3.66 Å", "Br3": "1 Ga at 2.34 Å and 3 Cs (1 at 3.68, 1 at 3.76 and 1 at 4.00 Å)"}, "lowest_mixture_of_other_formulas": [{"formula": "GaBr3", "space_group": "P2_1/c", "share_of_atoms": 0.667, "formation_energy_eV_per_atom": -0.912, "structure_is_from": "the Materials Project"}, {"formula": "CsBr", "space_group": "Pm-3m", "share_of_atoms": 0.333, "formation_energy_eV_per_atom": -2.06, "structure_is_from": "the Materials Project"}], "energy_above_that_mixture_meV_per_atom": -111}, "notes_on_the_results": {"notes": ["The crystal lies 10 meV per atom above another structure of this formula, one built by analogy with a form of CsFeI₄, in space group P2_1/c. That structure has a formation energy of −1.416 eV per atom and 34.8 Å³ per atom, and is listed with 24 atoms in its primitive cell. On its own mesh of k-points, that structure's gap is 3.9 eV in r²SCAN+rVV10.", "No moments survive from a start with parallel spins.", "The band gap is direct, at Γ."]}, "run_times": {"relaxation_and_ground_state": ["r²SCAN+rVV10 single point (24 atoms, 12 k-points, spin-polarised): 15 s on 16 vCPUs (AMD EPYC).", "r²SCAN+rVV10 relaxation, 2 runs (24 atoms): 16 s (54 k-points, 2 steps) and 18 s (12 k-points, 7 steps) on 16 vCPUs (AMD EPYC).", "r²SCAN+rVV10 single point with band energies, 2 runs (24 atoms, 12 k-points): 11 s (bands at 8 k-points) and 20 s (bands at 47 k-points) on 16 vCPUs (AMD EPYC).", "Together these used 21 vCPU-minutes."]}}